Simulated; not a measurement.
{"formula": "C4H12N4O7Zn", "space_group": "P-1", "property": "effective masses", "method": {"name": "r²SCAN+rVV10 without spin–orbit coupling or phonons, as the bare bands' conductivity masses, averaged over each edge's carriers at 300 K", "program": "The DFT code and BoltzTraP2 26.3.1"}, "notes": ["A carrier's mass is the harmonic mean over directions.", "The distance to the next band is the least at one k-point, among the states within 0.1 eV of the edge.", "A density-of-states mass gives the effective density of states at 300 K, and can lie under the conductivity mass where a band isn't parabolic.", "Values are capped at 50 mₑ. A heavier mass is only rough, and the interpolation's noise can make it far too light.", "Coordinates of k are in the reciprocal axes of the conventional cell.", "The remaining notes are on the crystal's structure and ground state.", "In a crystal of molecules, the gap in r²SCAN+rVV10 was typically 35 to 45% narrower than by G₀W₀ in our tests."], "values": {"electron_mass_mₑ": 21, "electron_masses_by_direction_mₑ": {"at 2° from a": 8.0, "at 11° from [01−1]": "over 50", "at 18° from [111]": "over 50"}, "electron_density_of_states_mass_mₑ": 13, "effective_density_of_conduction_states_at_300_K_per_cm3": 1.2e+21, "conduction_bottom_at": "zone-boundary point k = (0, 0.5, −0.5)", "distance_to_the_next_conduction_band_eV": 0.03, "hole_mass_mₑ": 7.5, "hole_masses_by_direction_mₑ": {"at 3° from [011]": 4.5, "at 19° from the normal to the bc plane": 6.3, "at 23° from [01−1]": "over 50"}, "hole_density_of_states_mass_mₑ": 6.8, "effective_density_of_valence_states_at_300_K_per_cm3": 4.5e+20, "valence_top_at": "zone-boundary point k = (0.5, −0.5, 0.5)", "distance_to_the_next_valence_band_eV": 0.04}, "structure": {"cell": {"a": 7.812, "b": 7.859, "c": 9.401, "alpha": 105.22, "beta": 101.84, "gamma": 115.42}, "sites": [["Zn", "2i", 0.0954, 0.2417, 0.3764], ["C", "2i", 0.0366, 0.3, 0.0623], ["C", "2i", 0.2577, 0.4243, 0.1687], ["C", "2i", 0.269, 0.9556, 0.9298], ["C", "2i", 0.3226, 0.0708, 0.8254], ["O", "2i", 0.0557, 0.8678, 0.8928], ["O", "2i", 0.1027, 0.4902, 0.6354], ["O", "2i", 0.1373, -0.0068, 0.3387], ["O", "2i", 0.2671, 0.3277, 0.6138], ["O", "2i", 0.2977, 0.5076, 0.8473], ["O", "2i", 0.3387, 0.8727, 0.3274], ["O", "2i", 0.4437, 0.1855, 0.3472], ["N", "2i", 0.201, 0.9281, 0.6573], ["N", "2i", 0.2222, 0.4452, 0.7026], ["N", "2i", 0.2725, 0.4833, 0.3358], ["N", "2i", 0.3107, 0.0177, 0.338], ["H", "2i", 0.0202, 0.2441, 0.9379], ["H", "2i", 0.0368, 0.6085, 0.9197], ["H", "2i", 0.2143, 1.0113, 0.5893], ["H", "2i", 0.2289, 0.5893, 0.3609], ["H", "2i", 0.2607, 0.8386, 0.6232], ["H", "2i", 0.2877, 0.1934, 0.8502], ["H", "2i", 0.3041, 0.8324, 0.9056], ["H", "2i", 0.3377, 0.5587, 0.1437], ["H", "2i", 0.3304, 0.3334, 0.1494], ["H", "2i", 0.3526, 0.0595, 0.0551], ["H", "2i", 0.4213, 0.5564, 0.407], ["H", "2i", 0.4849, 0.1397, 0.8471]], "relaxed_in": "r²SCAN+rVV10", "starting_structure": "a measured one from the Crystallography Open Database"}, "ground_state": {"method": "r²SCAN+rVV10", "program": "dft", "energy_above_hull_meV_per_atom": 434, "magnetic_order": "none"}, "notes_on_the_results": {"notes": ["Electrons, whose edge lies at the zone-boundary point k = (0, 0.5, −0.5): 8.00 mₑ at 2° from a, 67 at 11° from [01−1] and 160 at 18° from [111], with a harmonic mean of 20.5. Their density-of-states mass, with all bands and valleys, is 12.9 mₑ. At the edge's own wavevector, the next band lies 0.18 eV higher. Among the states within 0.1 eV of the edge, that vertical distance falls to about 0.03 eV.", "Holes, whose edge lies at the zone-boundary point k = (0.5, −0.5, 0.5): 4.50 mₑ at 3° from [011], 6.28 at 19° from the normal to the bc plane and 52 at 23° from [01−1], with a harmonic mean of 7.49. Their density-of-states mass, with all bands and valleys, is 6.84 mₑ. At the edge's own wavevector, the next band lies 0.24 eV lower. Among the states within 0.1 eV of the edge, that vertical distance falls to about 0.04 eV.", "The remaining notes are on the crystal's structure and ground state.", "Its volume ends 7% smaller than in the measured structure from which it began. The calculation leaves out thermal and zero-point expansion."], "on_the_method": {"known_error": "We have no test on crystals of molecules or on bands as narrow as its electrons' and holes', whose masses depend strongly on the functional, and whose real carriers often hop as small polarons."}}, "run_times": {"this_property": ["r²SCAN+rVV10 single point with band energies, 4 runs (56 atoms, 3×3×3 k-mesh): from 23 s (bands at 299 k-points) to 57 s (bands at 320 k-points) on 16 vCPUs, summing to 2.3 min.", "BoltzTraP2, band interpolation and Boltzmann transport (56 atoms, 10 bands, 320 irreducible k-points): 4 s on 4 vCPUs (AMD EPYC).", "Together these used 37 vCPU-minutes."]}}